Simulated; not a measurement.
{"formula": "Ba2Sr8Ir", "space_group": "C2/m", "property": "magnetic moments under pressure", "method": {"name": "r²SCAN, from cells of slightly less and more volume with the shape and atoms relaxed, at 0 K", "program": "dft", "known_error": "In our tests of r²SCAN on three strongly magnetic metals, the net moment's fall with pressure was within 12% of the measured one in two of them, but three times too small in YFe₂, and in 29 crystals whose d ln m/d ln V was 1 or more, another meta-GGA found no magnetic order in half, and typically differed by a factor of two in the rest."}, "notes": ["The values leave out spin–orbit coupling.", "The remaining notes are on the crystal's structure and ground state.", "r²SCAN can give a metal moments that are too large, or that the real one lacks, and can choose the wrong order."], "caution": "Some of these results are doubtful; see the notes after them.", "structure": {"cell": {"a": 20.882, "b": 8.373, "c": 7.337, "beta": 109.89}, "sites": [["Ba", "4i", 0.1303, 0, 0.9264], ["Sr", "4i", 0.2499, 0, 0.5623], ["Sr", "4i", 0.3574, 0, 0.1593], ["Sr", "8j", 0.0556, 0.2483, 0.296], ["Ir", "2a", 0, 0, 0]], "relaxed_in": "r²SCAN", "starting_structure": "a calculated one from the Alexandria database"}, "values": {"log_moment_slope_with_log_volume": 0.06, "hydrostatic_bulk_modulus_GPa": 10.4}, "ground_state": {"method": "r²SCAN", "program": "dft", "energy_above_hull_meV_per_atom": 46, "magnetic_order": "ferromagnetic", "kind_of_order_is_decided_in_this_method": false}, "notes_on_the_results": {"notes": ["With 2% less and more volume (steps of 0.02 in ln V), and the shape and atoms relaxed, in the same magnetic order, the pressure changes by +0.21 and −0.20 GPa, which is a bulk modulus of 10.4 GPa. Each 1% of volume changes a by 0.36%, b by 0.31% and c by 0.39%, and the angles too.", "The integral of the spin density's size, which is 0.37 μB per atom, changes by −0.24% when squeezed and by 0.00% when stretched, so d ln m/d ln V is 0.06. The net moment changes by +0.041 and −0.050 μB per formula unit.", "Its elastic constants didn't settle whether the structure is mechanically stable, and these results are for it with its symmetry kept.", "The remaining notes are on the crystal's structure and ground state.", "The magnetic order is undecided, since a rougher run with opposed spins, which are slight within the atomic spheres, ended near or below parallel spins and wasn't followed up.", "In its magnetic order, a distortion shifts atoms by up to 0.02 Å, which is averaged out in the structure that is given."]}, "run_times": {"this_property": ["r²SCAN relaxation in a fixed cell, 7 runs (22 atoms, 72 k-points, spin-polarised): from 5.5 min (1 step) to 15 min (3 steps) on 16 vCPUs (Intel Xeon), summing to 72 min."]}}